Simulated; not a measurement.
{"formula": "Ta2Cr3Si", "space_group": "P6_3/mmc", "property": "relaxed structure and formation energy", "method": {"name": "r²SCAN", "program": "dft", "known_error": "On alloys and other crystals with few anions or none in our tests, it missed measured formation enthalpies by 0.05 eV per atom and volumes by 1.5% on average. Its competing phases and elements may have used any of our builds. Put on one zero, their energies agreed within 0.13 meV per atom in nine of ten, but about one magnetic run in fifty ended in another state."}, "notes": ["A learned potential took the relaxation's first steps, and DFT finished it. No distortion of lower symmetry was looked for, except any that an order of spins or orbitals brings, so the crystal may be unstable against one.", "The values with spin–orbit coupling rest on a further run, with no atom moved. All the others leave it out.", "The hull is built from a list of measured and predicted phases of these elements, in the same method. Most of those were relaxed by a learned potential and then loosely by DFT, which in a few left the potential's cell as it was.", "In our tests the cohesive energies of 22 transition metals missed by 0.4 eV per atom on average, and a compound carries its elements' errors in proportion.", "The states at the Fermi level are averaged over about 0.1 eV.", "The formation energy is relative to bcc Ta, antiferromagnetic bcc Cr and diamond Si.", "Our list of phases has no other structure of this formula, so none was compared.", "The relaxed crystal is itself among the listed phases, one from the Materials Project.", "r²SCAN puts the magnetic metals Cr, Fe and Co too low in energy beside many of their compounds, so one that has been made can seem unstable, most of all where that element is among its competing phases. In our tests, the formation energies of CoSb, Co₂P, Zr₂Co, HfCo₂, FeGe, FeSi and Cr₃Si lay about 0.1 to 0.2 eV per atom above measured ones, but those of Pt's alloys with Cr or Fe (CrPt₃, FePt, FePt₃ and Fe₃Pt) lay about as far below."], "structure": {"cell": {"a": 4.83, "c": 8.062}, "sites": [["Ta", "4f", "1/3", "2/3", 0.0649], ["Cr", "6h", 0.828, 0.656, 0.25], ["Si", "2a", 0, 0, 0]], "relaxed_in": "r²SCAN", "before_relaxation": {"source": "a calculated one from the Materials Project", "space_group": "P6_3/mmc", "cell": {"a": 4.835, "c": 8.06}, "sites": [["Ta", "4f", "1/3", "2/3", 0.0649], ["Cr", "6h", 0.828, 0.656, 0.25], ["Si", "2a", 0, 0, 0]]}}, "values": {"formation_energy_eV_per_atom": -0.284, "energy_above_hull_meV_per_atom": 22, "cohesive_energy_eV_per_atom": 5.46, "band_gap_eV": 0.0, "states_at_fermi_level_per_eV_per_atom": 0.31, "unenhanced_sommerfeld_coefficient_mJ_per_K2_per_mol_of_atoms": 0.73, "density_g_per_cm3": 11.13, "volume_Å3_per_atom": 13.57, "magnetic_order": "none", "formation_energy_with_spin_orbit_eV_per_atom": -0.287, "band_gap_with_spin_orbit_eV": 0.0, "states_at_fermi_level_with_spin_orbit_per_eV_per_atom": 0.31, "dimensions_of_bonding": 3, "is_polar": false, "nearest_neighbours_Å": {"Cr–Cr": 2.34, "Cr–Si": 2.48, "Ta–Si": 2.84}, "neighbours": {"Ta": "3 Si at 2.84 Å, 9 Cr (6 at 2.84 and 3 at 2.88 Å) and 4 Ta at 2.98 Å", "Cr": "4 Cr (2 at 2.34 and 2 at 2.49 Å), 2 Si at 2.48 Å and 6 Ta (4 at 2.84 and 2 at 2.88 Å) [icosahedron]", "Si": "6 Cr at 2.48 Å and 6 Ta at 2.84 Å [icosahedron]"}, "lowest_mixture_of_other_formulas": [{"formula": "Ta2Si", "space_group": "I4/mcm", "share_of_atoms": 0.5, "formation_energy_eV_per_atom": -0.611, "structure_is_from": "the Materials Project"}, {"formula": "Cr", "share_of_atoms": 0.5}], "energy_above_that_mixture_meV_per_atom": 22}, "notes_on_the_results": {"notes": ["No lower state came from starting with parallel or opposed spins."]}, "run_times": {"relaxation_and_ground_state": ["r²SCAN single point, 16 runs: from 6 s (12 atoms, 75 k-points, spin-polarised) to 3.2 min (24 atoms, 160 k-points, spin-polarised, light settings) on 4 vCPUs, summing to 11 min.", "r²SCAN single point, 4 runs (spin-polarised, light settings): from 6 s (12 atoms, 245 k-points) to 30 s (24 atoms, 192 k-points) on 16 vCPUs, summing to 72 s.", "r²SCAN relaxation, 3 runs (12 atoms, 320 k-points): from 10 s (5 steps) to 2.1 min (spin-polarised, 8 steps) on 4 vCPUs (Intel Xeon 6975P-C), summing to 3.4 min.", "r²SCAN single point with band energies (12 atoms, 320 k-points, bands at 128 k-points): 21 s on 4 vCPUs (Intel Xeon 6975P-C).", "r²SCAN single point with density of states (12 atoms, 144 k-points, 1,152-point k-mesh for the density of states): 23 s on 4 vCPUs (Intel Xeon 6975P-C).", "r²SCAN+SOC single point with density of states (12 atoms, 144 k-points, 1,152-point k-mesh for the density of states): 35 s on 4 vCPUs (Intel Xeon 6975P-C).", "Together these used 84 vCPU-minutes."]}}